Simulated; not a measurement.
{"formula": "Pd8Ga2P", "space_group": "P4/mmm", "property": "relaxed structure and formation energy", "method": {"name": "r²SCAN", "program": "dft", "known_error": "On alloys and other crystals with few anions or none in our tests, it missed measured formation enthalpies by 0.05 eV per atom and volumes by 1.5% on average. Its competing phases and elements may have used any of our builds. Put on one zero, their energies agreed within 0.13 meV per atom in nine of ten, but about one magnetic run in fifty ended in another state."}, "notes": ["A learned potential took the relaxation's first steps, and DFT finished it. No distortion of lower symmetry was looked for, except any that an order of spins or orbitals brings, so the crystal may be unstable against one.", "The hull is built from a list of measured and predicted phases of these elements, in the same method. Most of those were relaxed by a learned potential and then loosely by DFT, which in a few left the potential's cell as it was.", "In our tests the cohesive energies of 22 transition metals missed by 0.4 eV per atom on average, and a compound carries its elements' errors in proportion.", "The states at the Fermi level are averaged over about 0.1 eV.", "A label such as Pd1 counts that element's sites, in the structure's order."], "structure": {"cell": {"a": 3.89, "c": 10.703}, "sites": [["Pd", "2e", 0, 0.5, 0.5], ["Pd", "2g", 0, 0, 0.3175], ["Pd", "4i", 0, 0.5, 0.1324], ["Ga", "2h", 0.5, 0.5, 0.3191], ["P", "1a", 0, 0, 0]], "relaxed_in": "r²SCAN", "before_relaxation": {"source": "a calculated one, made by putting other elements into a structure from the Materials Project or the Crystallography Open Database and relaxing it with the learned potential PET-OMat", "space_group": "P4/mmm", "cell": {"a": 3.929, "c": 10.771}, "sites": [["Pd", "2e", 0, 0.5, 0.5], ["Pd", "2g", 0, 0, 0.3175], ["Pd", "4i", 0, 0.5, 0.1318], ["Ga", "2h", 0.5, 0.5, 0.3208], ["P", "1a", 0, 0, 0]]}}, "values": {"formation_energy_eV_per_atom": -0.538, "energy_above_hull_meV_per_atom": 20, "cohesive_energy_eV_per_atom": 4.34, "band_gap_eV": 0.0, "states_at_fermi_level_per_eV_per_atom": 0.29, "unenhanced_sommerfeld_coefficient_mJ_per_K2_per_mol_of_atoms": 0.68, "density_g_per_cm3": 10.48, "volume_Å3_per_atom": 14.72, "magnetic_order": "none", "dimensions_of_bonding": 3, "is_polar": false, "nearest_neighbours_Å": {"Pd–P": 2.41, "Pd–Ga": 2.74}, "neighbours": {"Pd1": "4 Ga at 2.74 Å and 8 Pd (4 at 2.75 and 4 at 2.76 Å) [cuboctahedron]", "Pd2": "4 Ga at 2.75 Å and 8 Pd (4 at 2.76 and 4 at 2.78 Å) [cuboctahedron]", "Pd3": "2 P at 2.41 Å (108° apart), 7 Pd (4 at 2.75, 2 at 2.78 and 1 at 2.83 Å) and 2 Ga at 2.79 Å", "Ga": "12 Pd (4 at 2.74, 4 at 2.75 and 4 at 2.79 Å) [cuboctahedron]", "P": "8 Pd at 2.41 Å [PPd₈ cube]"}, "shortest_distances_of_other_pairs_Å": {"Ga–Ga": 3.87}, "lowest_mixture_of_other_formulas": [{"formula": "Pd5GaP", "space_group": "P4/mmm", "share_of_atoms": 0.566, "formation_energy_eV_per_atom": -0.585, "structure_is_from": "the Materials Project"}, {"formula": "Pd13Ga5", "space_group": "C2/m", "share_of_atoms": 0.364, "formation_energy_eV_per_atom": -0.558, "structure_is_from": "the Materials Project"}, {"formula": "Pd6P", "space_group": "P2_1/c", "share_of_atoms": 0.071, "formation_energy_eV_per_atom": -0.331, "structure_is_from": "the Materials Project"}], "energy_above_that_mixture_meV_per_atom": 20}, "notes_on_the_results": {"notes": ["The formation energy is relative to fcc Pd (ferromagnetic in r²SCAN, unlike the real metal; the moments lower that metal by about 10 meV per Pd atom), α-Ga and black P (measured enthalpies usually start from red P or else from white P, which lies higher).", "Another structure of this formula, one from Alexandria in space group C2/m, lies 5 meV per atom above the crystal, which counts as a tie, and has nearly the same volume.", "No lower state came from starting with parallel spins."]}, "run_times": {"relaxation_and_ground_state": ["The learned potential PET-MAD, first guess at the structure, which DFT may not use (11 atoms): 17 s on 4 vCPUs (AMD EPYC).", "r²SCAN single point, 5 runs (11 atoms): from 8 s (196 k-points, light settings) to 17 s (588 k-points) on 4 vCPUs (AMD EPYC), summing to 63 s.", "r²SCAN relaxation (11 atoms, 256 k-points, 5 steps): 10 s on 16 vCPUs (AMD EPYC).", "r²SCAN single point with band energies (11 atoms, 294 k-points, bands at 149 k-points): 11 s on 16 vCPUs (AMD EPYC).", "Together these used 11 vCPU-minutes."]}}